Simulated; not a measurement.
{"formula": "CuV2S4", "space_group": "Fd-3m", "property": "relaxed structure and ground state", "method": {"name": "PBE+D3", "program": "dft", "in_general": "The crystal is relaxed with density functional theory in a plane-wave PAW code, using PBE+D3, with spin. That is PBE, a GGA functional, with the D3(BJ) correction for dispersion forces. DFT starts from a learned potential's guess (PET-MAD or PET-OMat) where that lies near the starting structure, and from the starting structure too where the guess goes far. A few collinear magnetic orders are tried wherever a moment survives, and the relaxation keeps the starting symmetry unless such an order lowers it. All this is at 0 K, for perfectly ordered crystals, without zero-point energy, spin–orbit coupling or a Hubbard U.", "caveats": ["The ground state's runs didn't search the filling of the open d or f shell, so a state of lower energy, perhaps with a gap, may have been missed."]}, "values": {"volume_Å3_per_atom": 16.28, "density_g_per_cm3": 4.28, "formation_energy_eV_per_atom": -0.805, "band_gap_eV": 0.0, "magnetic_order": "antiferromagnetic", "net_spin_moment_μB_per_formula_unit": 0.0, "largest_atomic_spin_moment_μB": 1.04}, "structure": {"origin_choice": 2, "cell": {"a": 9.696}, "sites": [["Cu", "8a", 0.125, 0.125, 0.125], ["V", "16d", 0.5, 0.5, 0.5], ["S", "32e", 0.2553, 0.2553, 0.2553]], "relaxed_in": "PBE+D3", "starting_structure": "a calculated one from the Materials Project", "before_relaxation": {"space_group": "Fd-3m", "origin_choice": 2, "cell": {"a": 9.872}, "sites": [["Cu", "8a", 0.125, 0.125, 0.125], ["V", "16d", 0.5, 0.5, 0.5], ["S", "32e", 0.2561, 0.2561, 0.2561]]}}, "notes_on_the_results": {"notes": ["Relaxed CuV₂S₄: space group Fd-3m, 14 atoms in the primitive cell, 16.28 Å³ per atom, 4.28 g/cm³", "Neighbours: Cu has 4 S at 2.19 Å [CuS₄ tetrahedron]. V has 6 S at 2.37 Å [VS₆ octahedron]. S has 1 Cu at 2.19 Å and 3 V at 2.37 Å. The shortest V–V distance is 3.43 Å.", "Formation energy: −0.805 eV per atom, from fcc Cu (space group Fm-3m), bcc V (space group Im-3m) and orthorhombic S₈ (space group Fddd).", "Magnetism: antiferromagnetic, with no net moment. Spins are opposed in 2/3 of the V–V pairs at 3.43 Å. The spins form alternating (100) layers, 2.4 Å apart. The moments within atomic spheres, whose radii are about 0.4 of each atom's shortest bond and so grow with it, are V ±1.04 μB.", "This is the lowest state found from 14 collinear starts. On the structure relaxed from parallel spins, rougher runs with fewer k-points give the states these energies in meV per V, by the share of V–V pairs that are opposed: this order (2/3 at 3.44 Å and 2/3 at 5.96 Å), −34; 2/3 at 3.44 Å and 1/3 at 5.96 Å, −30; half at 3.44 Å and half at 5.96 Å, −18.1; 1/3 at 3.44 Å and 2/3 at 5.96 Å, −12.0; parallel (1.3 μB on V), 0. With each relaxed and with the full k-points, this state lies 37 meV per V below parallel spins. The list leaves out the state without moments, which lies at +51.", "This order strains the crystal by up to 0.5%, which is averaged out in the structure above.", "Band gap (PBE+D3): none, so it is a metal. The density of states at the Fermi level, averaged over about 0.1 eV, is 0.64 per eV per atom."]}, "run_times": {"this_calculation": ["PBE+D3 single point, 17 runs (14 atoms): from 9 s (5×5×5 k-mesh, light settings) to 19 s (4×4×4 k-mesh, spin-polarised, light settings) on 4 vCPUs (Intel Xeon), summing to 3.7 min.", "PBE+D3 single point, 3 runs (spin-polarised): from 16 s (14 atoms, 400 k-points) to 29 s (28 atoms, 108 k-points, light settings) on 16 vCPUs, summing to 70 s.", "PBE+D3 relaxation, 2 runs (14 atoms, 6×6×6 k-mesh, spin-polarised, 5 steps): 15 to 23 s each on 16 vCPUs.", "PBE+D3 single point with band energies (14 atoms, 400 k-points, bands at 176 k-points, spin-polarised): 18 s on 16 vCPUs (AMD EPYC).", "s-dftd3, D3 dispersion energies at several volumes (14 atoms): 2 s on 4 vCPUs (AMD EPYC).", "Together these used 49 vCPU-minutes."]}}